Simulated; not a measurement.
{"formula": "Ce2N2Se", "space_group": "P-3m1", "property": "surface energy and band edges", "of": {"face": "(0 0 0 1)", "termination": "half a plane of Se, with Ce at 2.08 Å beneath it as cut"}, "method": {"name": "r²SCAN on a slab, with HSE06 for the band edges that are marked so", "program": "dft", "known_error": "In our tests on ten faces, ionisation energies were on average 0.4 eV off in HSE06 and 0.8 in r²SCAN, and up to 1.1 and 1.7 too low (MgO), and seven faces' affinities 0.3 and 0.4 eV off on average, and up to 0.9 and 1.2; the surface energy is untested."}, "notes": ["The band edges are the crystal's own, and leave out the face's states in the gap.", "The cut leaves half of one plane on each side, and a face that ends in a whole plane can have very different values.", "The cut breaks 22.4 Ce–Se (3.08 Å) bonds per nm², for the two new faces together.", "The slab is bare and stoichiometric. A learned potential (PET-OMat) chose its cut and starting positions, from which r²SCAN relaxed it, with its middle held. A reconstruction may have been missed.", "The remaining notes are on the crystal's structure and ground state.", "The gap in r²SCAN is typically 20 to 30% too narrow, by our tests."], "structure": {"cell": {"a": 3.929, "c": 6.984}, "sites": [["Ce", "2d", "1/3", "2/3", 0.2972], ["N", "2d", "1/3", "2/3", 0.6239], ["Se", "1a", 0, 0, 0]], "relaxed_in": "r²SCAN", "starting_structure": "a calculated one from the Materials Project", "slab": {"atoms": 30, "thickness_A": 21.0, "surface_cell": {"a": 3.93, "b": 6.81, "gamma": 90.0}}}, "values": {"surface_energy_J_per_m2": 1.05, "ionisation_energy_eV": 6.37, "electron_affinity_eV": 5.27, "ionisation_energy_hse06_eV": 6.77, "electron_affinity_hse06_eV": 4.86, "gap_at_face_eV": 0.85, "filled_surface_states_above_valence_top_eV": 0.25, "tensile_surface_stress_averaged_over_directions_N_per_m": -0.2, "outer_atoms_move_out_from_slab_middle_A": {"Se": -0.21}}, "ground_state": {"method": "r²SCAN", "program": "dft", "energy_above_hull_meV_per_atom": 0, "magnetic_order": "none"}, "run_times": {"this_property": ["The learned potential PET-OMat, first guess at the structure, which DFT may not use (5 atoms): 9 s on 4 vCPUs (AMD EPYC).", "The learned potential PET-OMat, screening and relaxations of candidate slabs, 3 runs (at most 128 atoms): from 23 s (1 face) to 1.8 min (13 faces) on 16 vCPUs, summing to 3.1 min.", "r²SCAN relaxation in a fixed cell, 6 runs (cell with vacuum): from 15 s (20 atoms, 15 k-points, 6 steps) to 62 s (70 atoms, 9 k-points, 5 steps) on 16 vCPUs (AMD EPYC), summing to 2.9 min.", "r²SCAN single point, 6 runs: from 10 s (5 atoms, 144 k-points) to 52 s (25 atoms, 18 k-points, cell with vacuum) on 4 vCPUs (Intel Xeon), summing to 2.8 min.", "r²SCAN single point, 6 runs (cell with vacuum): from 14 s (50 atoms, 4 k-points) to 52 s (70 atoms, 9 k-points) on 16 vCPUs (AMD EPYC), summing to 2.4 min.", "r²SCAN single point with band energies, 3 runs (cell with vacuum): from 29 s (30 atoms, 40 k-points, bands at 26 k-points) to 70 s (70 atoms, 9 k-points, bands at 20 k-points) on 16 vCPUs (AMD EPYC), summing to 2.4 min.", "r²SCAN single point with band energies, 2 runs (5 atoms, bands at 1 k-point): 4 s (81 k-points) and 6 s (196 k-points) on 4 vCPUs (Intel Xeon).", "HSE06 single point with band energies (5 atoms, 196 k-points, bands at 3 k-points): 33 s on 16 vCPUs (AMD EPYC).", "HSE06 single point, 3 runs (cell with vacuum): from 3.2 min (20 atoms, 15 k-points) to 84 min (50 atoms, 4 k-points) on 16 vCPUs, summing to 1.7 h.", "Together these used 30 vCPU-hours.", "These runs were for 3 cuts of its faces together."]}}